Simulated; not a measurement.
{"formula": "RbSb2", "space_group": "C2/m", "property": "point defect", "of": {"defect": "O on Sb's site", "site": ["Sb", "4i", 0.4331, 0, 0.1847]}, "method": {"name": "r²SCAN+rVV10 supercell at one k-point, searched from several starting structures in PBEsol, corrected for its size, and set against HSE06's band edges", "program": "VASP 6.6.1, with our DFT code for the band edges and the permittivity, and pydefect 0.10.1 for the correction"}, "notes": ["Charges from +1 to −1 were calculated, in a supercell of 48 atoms whose images lie 12.0 Å apart. There, at one mean-value k-point, away from Γ, VASP relaxed eleven defect structures with PBEsol, and then, with r²SCAN+rVV10, the best at each charge that the defect held. A relaxation stops, often at its first step in the second functional, once it is predicted to gain under 4 meV more in the first or 8 meV in the second, and that gain is counted. One that runs out of steps may have up to 50 meV left. The size correction (after Kumagai and Oba) uses a static permittivity of 7.3 to 12.7 by axis. Of two sites it is on the one that is lowest at a charge of +1, by 0.58 eV in PBEsol. Its other charges were started only there, and on another site its levels may differ.", "O₂ is taken as no richer than at 1000 K and 1 bar, and all else is at 0 K.", "Only the nearest neighbours are listed, so longer bonds may be left out.", "The remaining notes are on the crystal's structure and ground state.", "Without spin–orbit coupling, a narrow gap in r²SCAN+rVV10 of a compound of Sb, Te, Hg or Tl can be too wide as well as too narrow."], "structure": {"cell": {"a": 13.911, "b": 4.166, "c": 8.592, "beta": 105.25}, "sites": [["Rb", "4i", 0.1637, 0, 0.1993], ["Sb", "4i", 0.0968, 0, 0.6093], ["Sb", "4i", 0.4331, 0, 0.1847]], "relaxed_in": "r²SCAN+rVV10", "starting_structure": "a calculated one from the Materials Project"}, "values": {"host_band_gap_eV": 0.88, "stable_charges": [0, -1], "transition_levels": [{"charges": "0/-1", "above_valence_band_eV": 0.08, "below_conduction_band_eV": 0.8, "kind": "shallow acceptor"}], "formation_energy_with_fermi_level_at_valence_band_top_eV": {"+1": 1.76, "0": 1.68, "-1": 1.76}, "formation_energy_with_fermi_level_in_mid_gap_eV": 1.32, "growth_for_these_energies": {"favours_the_defect": "most", "chemical_potentials_from_elements_at_0_K_eV": {"O": -2.76, "Sb": 0.0}, "in_equilibrium_with": ["elemental Sb", "solid Rb₄Sb₂O₅ from the Materials Project"]}}, "ground_state": {"method": "r²SCAN+rVV10", "program": "our DFT code", "energy_above_hull_meV_per_atom": 0, "magnetic_order": "none"}, "notes_on_the_results": {"notes": ["Aligned by the mean electrostatic potential, HSE06's valence-band top lies 0.16 eV below r²SCAN+rVV10's, and its conduction-band bottom 0.13 eV above r²SCAN+rVV10's, whose gap is 0.59 eV with the supercell's settings. These values leave out spin–orbit coupling, which narrows the ground state's gap by 0.05 eV. Unless it is said below, a deep level stays put while those edges move, so its depth changes by that edge's shift.", "The level (0/−1) is shallow: no deeper state of its hole was found by a search that began in PBEsol, and a hydrogen-like model with a calculated band mass of 0.66 free-electron masses binds it by roughly 0.082 eV. No positive state was found to be stable in the gap (though +1 misses by only 0.08 eV).", "At a charge of −1, it has 1 Sb at 1.94 Å, where Sb had 2 Sb at 2.83 Å (of which 1 Sb is now 3.91 Å away), and lies 1.3 Å off the site, and one Sb atom has moved 1.0 Å towards the defect's site.", "At a charge of +1 it or the atoms near it can rearrange, but the best such structure that was found misses being stable by 0.08 eV where it comes nearest: it has 2 Sb at 2.09 Å, where Sb had 2 Sb at 2.83 Å, and lies 1.1 Å off the site."], "on_the_method": {"known_error": "Twenty donors' levels were 0.15 eV from measured ones on average, but the seven deeper than 0.1 eV were 0.4 off and the worst 1.4; formation energies were 0.5 eV off for Schottky and Frenkel pairs, nearly all in halides, and a like calculation of neutral oxygen vacancies was 0.8 eV off."}}, "run_times": {"this_property": ["Our DFT code, r²SCAN single point, 2 runs (6 atoms): 6 s (36 k-points) and 29 s (200 k-points) on 4 vCPUs.", "Our DFT code, r²SCAN single point with band energies (6 atoms, 120 k-points, bands at 168 k-points): 10 s on 16 vCPUs (AMD EPYC).", "Our DFT code, r²SCAN single point with band energies (6 atoms, 120 k-points, bands at 35 k-points): 13 s on 4 vCPUs (AMD EPYC).", "Our DFT code, HSE06 single point with band energies (6 atoms, 80 k-points, bands at 4 k-points): 2.6 min on 16 vCPUs (AMD EPYC).", "Our DFT code, r²SCAN single point with band energies (6 atoms, 96 k-points, bands at 4 k-points): 10 s on 4 vCPUs (AMD EPYC).", "Our DFT code, r²SCAN DFPT Γ-point phonons, permittivity and Born charges with their ground state (6 atoms, 120 k-points, 605-point k-mesh for the density and further k-points of its own for the field's response): 52 s on 16 vCPUs (AMD EPYC).", "pydefect, finite-size charge corrections, 10 runs: 2 s each on 4 vCPUs (AMD EPYC), summing to 20 s.", "Its runs, timed or not, include those on the perfect crystal, and any on an element, but not those behind its hull of competing phases."]}}